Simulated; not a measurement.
{"formula": "YScAu2", "space_group": "P4/mmm", "property": "plasma frequency and Fermi velocity", "method": {"name": "r²SCAN", "program": "The DFT code and BoltzTraP2 26.3.1", "known_error": "In our tests on 28 metals, its plasma frequencies missed the measured ones by 13% in the median and were mostly too high, most of all in the magnets Fe and FeSn, at 1.7 and 2.6 times the measured."}, "notes": ["BoltzTraP2 interpolated the bands from 228 irreducible k-points. The sums over the Fermi surface are at 300 K, without spin–orbit coupling. The plasma frequency is Drude's, unscreened. All electrons are taken to have one mean free path λ, which isn't calculated. Correlations that make electrons heavier are left out."], "values": {"plasma_frequency_eV": 5.01, "rms_fermi_velocity_1e5_m_per_s": 5.79, "resistivity_times_mean_free_path_1e-16_ohm_m2": 12.2, "lowest_plasma_frequency_eV": 3.78, "highest_plasma_frequency_eV": 5.52, "resistivity_times_mean_free_path_along_best_axis_1e-16_ohm_m2": 10.7, "resistivity_times_mean_free_path_along_worst_axis_1e-16_ohm_m2": 17.3}, "structure": {"cell": {"a": 3.463, "c": 7.049}, "sites": [["Y", "1a", 0, 0, 0], ["Sc", "1b", 0, 0, 0.5], ["Au", "2h", 0.5, 0.5, 0.2766]], "relaxed_in": "r²SCAN", "starting_structure": "a calculated one from the Alexandria database"}, "ground_state": {"method": "r²SCAN", "program": "dft", "energy_above_hull_meV_per_atom": 28, "magnetic_order": "none"}, "notes_on_the_results": {"notes": ["The plasma frequency is 5.52 eV in the ab plane and 3.78 along c, with a root mean square of 5.01. On their own k-mesh, these sums have 0.61 states per eV and atom at the Fermi level.", "The resistivity times λ is 10.7 × 10⁻¹⁶ Ω m² in the ab plane and 17.3 along c, with a harmonic mean of 12.2."]}, "run_times": {"this_property": ["r²SCAN single point with band energies, 3 runs (4 atoms, 512 k-points): from 9 s (bands at 105 k-points) to 12 s (bands at 320 k-points) on 4 vCPUs (AMD EPYC), summing to 32 s.", "BoltzTraP2, band interpolation and Boltzmann transport, 2 runs (4 atoms, 4 bands): 8 s (228 irreducible k-points) and 9 s (105 irreducible k-points) on 4 vCPUs (AMD EPYC).", "Together these used 3.3 vCPU-minutes."]}}